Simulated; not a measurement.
{"formula": "AgBiW2O8", "space_group": "C2/m", "property": "band gap under pressure", "method": {"name": "r²SCAN, from cells of slightly less and more volume with the shape and atoms relaxed, at 0 K", "program": "dft", "known_error": "In our tests of r²SCAN on nine mostly stiff crystals without moments, the gap's dE/d ln V was on average 1.0 eV from the measured one and its dE/dP 7 meV per GPa, though a soft crystal's error per GPa can be many times that."}, "notes": ["The slopes leave out spin–orbit coupling, which can change them.", "The remaining notes are on the crystal's structure and ground state.", "r²SCAN puts Cu's and Ag's filled d levels too high, so such a compound's gap is typically 0.8 to 1.5 eV too narrow, and can close.", "With spin–orbit coupling a gap in r²SCAN is usually too narrow, so it needn't be nearer the real one than the gap without."], "caution": "Some of these results are doubtful; see the notes after them.", "structure": {"cell": {"a": 10.182, "b": 11.058, "c": 7.27, "beta": 128.22}, "sites": [["Ag", "4i", 0.1974, 0, 0.5128], ["Bi", "4g", 0, 0.2147, 0], ["W", "4h", 0, 0.3412, 0.5], ["W", "4i", 0.2837, 0, 0.0199], ["O", "4i", 0.0596, 0, 0.8401], ["O", "4i", 0.4798, 0, 0.66], ["O", "8j", 0.0547, 0.2437, 0.3631], ["O", "8j", 0.1733, 0.3752, 0.0956], ["O", "8j", 0.2231, 0.3789, 0.7644]], "relaxed_in": "r²SCAN", "starting_structure": "a calculated one from the Materials Project"}, "values": {"gap_slope_with_pressure_meV_per_GPa": null, "gap_slope_with_log_volume_eV": null, "least_direct_gap_slope_with_log_volume_eV": -1.86, "hydrostatic_bulk_modulus_GPa": 71.9}, "ground_state": {"method": "r²SCAN", "program": "dft", "energy_above_hull_meV_per_atom": 0, "band_gap_eV": 2.92, "band_gap_with_spin_orbit_eV": 2.42, "magnetic_order": "none"}, "notes_on_the_results": {"notes": ["With 2% less and more volume (steps of 0.02 in ln V), and the shape and atoms relaxed, the pressure changes by +1.63 and −1.24 GPa, which is a bulk modulus of 71.9 GPa. Each 1% of volume changes a by 0.45%, b by 0.57% and c by 0.21%, and the angles too.", "The r²SCAN gap changes by +8 meV when squeezed and by −39 meV when stretched. Those make no single slope. The squeezed side alone gives a dE/d ln V of −0.42 eV and the stretched side −1.93, and neither counts as a result.", "The least direct gap changes by +42 meV when squeezed and by −33 meV when stretched, so its dE/d ln V is −1.86 eV and its dE/dP is 25.9 meV per GPa.", "Its elastic constants didn't settle whether the structure is mechanically stable, and these results are for it with its symmetry kept."]}, "run_times": {"this_property": ["r²SCAN relaxation in a fixed cell, 9 runs (24 atoms, 5×5×5 k-mesh): from 14 s (1 step) to 1.9 min (8 steps) on 16 vCPUs, summing to 10 min.", "r²SCAN single point with band energies, 3 runs (24 atoms, 32 k-points, bands at 53 k-points): 8 to 16 s each on 16 vCPUs (AMD EPYC), summing to 32 s.", "Together these used 2.9 vCPU-hours."]}}